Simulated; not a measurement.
{"formula": "NaLiUBr6", "space_group": "P-31c", "property": "electric field gradients and quadrupole couplings", "method": {"name": "r²SCAN+U (U = 1 eV on uranium)", "program": "dft", "known_error": "In our tests on 74 crystals, none a known magnet or with a U, 83 quadrupole couplings lay typically 10% from the measured ones, but small ones can be far off, and in four salts with nearly degenerate d orbitals Fe's Mössbauer splittings were mostly 1.6 to 3 times too large."}, "notes": ["The gradients are for atoms at rest. Vzz is the tensor's principal value of largest size. A coupling is the size of eQVzz/h, for the isotope's tabulated quadrupole moment Q (Stone, IAEA, INDC(NDS)-0833, 2021).", "Spin–orbit coupling is left out, which can move the gradients at and beside U. In our tests it moved some heavy elements' by next to nothing, and Bi's in Bi₂Se₃ by over half.", "The gradients are those of the magnetic state, whose order, uneven filling of the orbitals or slight distortion can give a site a gradient or an asymmetry that the structure's symmetry forbids. Where it makes a site's atoms differ, the largest is given. An NQR line leaves out the hyperfine field of that order, which would split it.", "The remaining notes are on the crystal's structure and ground state.", "The ground state's moments on uranium are the spins alone, without the orbital moments that spin–orbit coupling brings. The real moments on uranium, and their order, may be quite different, or they may vanish.", "In our tests on UO₂, CeO₂ and CeF₃, the gap in r²SCAN+U was about 1 to 3 eV too narrow (against the measured gaps in Chen and Kaltsoyannis, J. Phys. Chem. C 126, 11426, 2022; Lukens et al., Chemical Science, 2023; and Itoh et al., Journal of Luminescence, 2009).", "With spin–orbit coupling a gap in r²SCAN+U is usually too narrow, so it needn't be nearer the real one than the gap without.", "r²SCAN+U can choose the wrong magnetic order, or give one to a crystal that really has none."], "caution": "Some of these results are doubtful; see the notes after them.", "structure": {"cell": {"a": 7.012, "c": 13.246}, "sites": [["Na", "2b", 0, 0, 0], ["Li", "2c", "1/3", "2/3", 0.25], ["U", "2d", "2/3", "1/3", 0.25], ["Br", "12i", 0.0028, 0.3529, 0.1294]], "relaxed_in": "r²SCAN+U (U = 1 eV on uranium)", "starting_structure": "a calculated one from the Alexandria database"}, "values": {"sites": {"Na": {"Vzz_1e21_V_per_m2": -0.051, "asymmetry": 0.0, "isotope": "23Na", "quadrupole_coupling_size_MHz": 0.128, "highest_NQR_line_MHz": 0.064}, "Li": {"Vzz_1e21_V_per_m2": -0.007, "asymmetry": 0.0, "isotope": "7Li", "quadrupole_coupling_size_MHz": 0.0069, "highest_NQR_line_MHz": 0.0035}, "U": {"Vzz_1e21_V_per_m2": null}, "Br": {"Vzz_1e21_V_per_m2": 8.99, "asymmetry": 1.0, "isotope": "79Br", "quadrupole_coupling_size_MHz": 67.1, "highest_NQR_line_MHz": 38.7}}}, "ground_state": {"method": "r²SCAN+U", "program": "dft", "energy_above_hull_meV_per_atom": 4, "magnetic_order": "ferromagnetic", "kind_of_order_is_decided_in_this_method": false}, "notes_on_the_results": {"notes": ["In 10²¹ V/m², Vzz comes out as +9.05 (asymmetry 0.00) at U. That isn't given as a value, since the f shell may be partly filled, and this calculation can't be relied on for which of its orbitals are filled.", "By Löwdin's projections, Br's p orbital along the axis of Vzz holds 1.73 electrons, and the two across it 1.85 each on average. These counts move charge from anions to cations, so they compare only between sites with like neighbours, and to about 0.03 electron. In our tests an imbalance of under 0.2 electron followed the gradient poorly.", "Where the asymmetry is near 1, Vzz's sign and axis say little.", "The remaining notes are on the crystal's structure and ground state.", "The magnetic order is undecided, since the lowest states are too close to rank with confidence. The spins lie 7.0 Å or more apart and hardly couple, so they would be paramagnetic at all but the lowest temperatures.", "The electrons with a U may settle in several states, and this is the lowest that a search found in this cell."]}, "run_times": {"this_property": ["r²SCAN+U single point with electric field gradients (18 atoms, 75 k-points, spin-polarised): 28 s on 16 vCPUs (Intel Xeon).", "r²SCAN+U single point (18 atoms, 75 k-points, spin-polarised): 38 s on 16 vCPUs (Intel Xeon).", "Together these used 18 vCPU-minutes."]}}